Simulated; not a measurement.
{"formula": "KLi2As", "space_group": "Pmmn", "property": "orbital make-up of the electronic states", "method": {"name": "r²SCAN, with Löwdin's projections of the states", "program": "our DFT code", "known_error": "In our tests on 61 crystals, our DFT code and VASP agreed within 0.05 eV on a centre and 1 point on a share nine times in ten, but another choice of orbitals often changes a share by 10 to 60% of itself, and typically moves a centre by 0.1 eV, or by 0.3 for an early metal's d and 0.7 for a metal's p."}, "notes": ["Our DFT code projects the states on free atoms' orbitals, made orthogonal by Löwdin's method, and our own script averages over energy, so counts and shares are approximate.", "A shell's centre is the mean energy of the middle 80% of its filled states, over all its element's atoms, and its marks are the means around their 10% and 90% points. Its count includes its share of the bonds, so a formally empty shell has one too.", "Energies are from the valence-band top, and states are counted down to −17 eV. A shell may have gaps between its marks, so its centre is a mean and needn't be a level. Weight in a distant band can pull a mark far out, and the centre too.", "The shares of the highest filled and the lowest empty state are means over any states that are degenerate with them. Those within 0.3 eV can differ, since a flatter band nearby can outweigh that state.", "The remaining notes are on the crystal's structure and ground state.", "The gap in r²SCAN is typically 20 to 30% too narrow, by our tests."], "caution": "Some of these results are doubtful; see the notes after them.", "structure": {"origin_choice": 2, "cell": {"a": 4.444, "b": 6.676, "c": 6.271}, "sites": [["K", "2a", 0.25, 0.25, 0.0989], ["Li", "4e", 0.25, 0.0546, 0.596], ["As", "2b", 0.25, 0.75, 0.3385]], "relaxed_in": "r²SCAN", "starting_structure": "a calculated one from the Materials Project"}, "values": {"filled_shells": {"K 3p": {"electrons_per_atom": 6.0, "centre_eV": -14.82, "lower_mark_eV": -14.9, "upper_mark_eV": -14.8}, "As 4s": {"electrons_per_atom": 1.7, "centre_eV": -9.34, "lower_mark_eV": -9.5, "upper_mark_eV": -8.9}, "As 4p": {"electrons_per_atom": 4.9, "centre_eV": -1.22, "lower_mark_eV": -2.1, "upper_mark_eV": -0.5}}, "shares_within_0.3_eV_of_the_valence_band_top_percent": {"As 4p": 95, "the rest": 5}, "shares_within_0.3_eV_of_the_conduction_band_bottom_percent": {"As 4s": 23, "As 4p": 8, "the rest": 70}, "shares_of_the_highest_filled_state_percent": {"As 4p": 98, "the rest": 2}, "shares_of_the_lowest_empty_state_percent": {"As 4s": 27, "As 4p": 2, "the rest": 71}}, "ground_state": {"method": "r²SCAN", "program": "our DFT code", "energy_above_hull_meV_per_atom": 0, "magnetic_order": "none"}, "notes_on_the_results": {"notes": ["The highest energy at which K 3p holds most of the states is −14.72 eV, and the next band begins 5.10 eV above that.", "The rest of the states lies in shells that aren't named, such as most elements' outer s, or in no orbital, as between the atoms. At the conduction-band bottom it is so large that the named shells are a poor description. Most metals' empty p shells aren't projected on, so their neighbours' counts and shares take in part of that weight."]}, "run_times": {"this_property": ["Our DFT code, r²SCAN single point with density of states (8 atoms, 96 k-points, 1,053-point k-mesh for the density of states): 10 s on 16 vCPUs (AMD EPYC)."]}}